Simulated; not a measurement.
{"title": "HF breaking the Si–Ge back bond of (*Ge)(*GeH)(*Si)Si(OH), with a second HF as the proton's relay, on Si₀.₅Ge₀.₅(100), with OH on each dimer's Si and H on its Ge, on alternate sides of the row, at site 2", "sort": "cleavage of a back bond", "process": "chemical etching, by neutral molecules or atoms in a vacuum, with no ions, light or solvent", "equation": "(*Ge)(*GeH)(*Si)Si(OH) + HF(g) + HF(g) → (*GeH)(*Si)SiF(OH) + *GeH + HF(g)", "notation": "A star marks an atom that is bound to the rest of the solid, a dot a dangling bond, and (g) one molecule or atom in the gas.", "surface": "Si₀.₅Ge₀.₅(100), with OH on each dimer's Si and H on its Ge, on alternate sides of the row.", "molecules": ["HF, hydrogen fluoride"], "series": [{"series": "A molecule breaks one of a surface atom's bonds (the etchant: HF; the surface: Si₀.₅Ge₀.₅(100), with OH on each dimer's Si and H on its Ge, on alternate sides of the row; the site: 2; the bond: to *Ge (a back bond); the atom's end groups: (OH); the atom's bonds to the solid: 3)", "what_changes": "the proton's relay", "here": "HF"}, {"series": "A molecule breaks one of a surface atom's bonds (the etchant: HF; the proton's relay: HF; the surface: Si₀.₅Ge₀.₅(100), with OH on each dimer's Si and H on its Ge, on alternate sides of the row; the site: 2; the atom's end groups: (OH); the atom's bonds to the solid: 3; the kind of bond: one to the solid)", "what_changes": "the bond", "here": "to *Ge (a back bond)"}, {"series": "A molecule breaks one of a surface atom's bonds (the etchant: HF; the proton's relay: HF; the atom's end groups: (OH); the atom's bonds to the solid: 3; the kind of bond: one to the solid)", "what_changes": "the surface and its site, and where an atom has unlike bonds the one that breaks", "here": "Si₀.₅Ge₀.₅(100), with OH on each dimer's Si and H on its Ge, on alternate sides of the row; site 2; (*Ge)(*GeH)(*Si)Si(OH); bond to *Ge (a back bond)"}], "method": {"slab": "The slab was cut from the bulk crystal, with 7 atomic layers and an H-capped back. The lowest 2 layers and their H are held. The best arrangements from annealing with the learned potential PET-MAD-S were at most 0.01 eV lower in DFT. For this record DFT relaxed all but the 32 held atoms of the slab's 84 (Ge₂₈Si₂₈H₂₄O₄), in a periodic cell of 11.07 by 11.07 Å at 90° (1.22 nm²) that is 25 Å high. The cell's sides and the held atoms' places were set beforehand, with our DFT code, another plane-wave PAW code.", "dft": "Plane-wave PAW DFT in VASP 6.6.1, with a cutoff of 500 eV, a 2×2 mesh of k-points shifted from Γ by 0.5 and 0.5 of a step, Gaussian smearing of 0.01 eV and a dipole correction. Each gas is one molecule in a box, at the same cutoff. The PAW datasets are VASP's F_GW_new, Ge_GW, Ge_d, H_GW, O_GW_new and Si, whose projectors are applied in real space on slabs. Of an element's two, the one with the d shell as valence is for its atoms in the bonds that the search named, those that leave, those bound to N, O or F before the step, and a gas's. Structures were converged on r²SCAN+rVV10's own forces, to 0.03 eV/Å unless a doubt says otherwise, by our optimiser, in which a learned potential only chooses the next point. Each energy is then a single point from a fresh start, with its total moment held at a whole number. Where a closed shell on a slab had orbitals that polarise easily, or a narrow gap, a start with opposed moments was tried too, and a triplet if that won, if the gap was narrow or, in r²SCAN+rVV10, if one atom had filled and empty levels close together. A molecule with a small gap was tried at other total moments. Other methods began from r²SCAN+rVV10's moments, and on a slab kept an open shell's total. The lowest state is given, and that search can miss a lower one. The values in HSE06-D3(BJ), rev-vdW-DF2 and RPBE are such single points on r²SCAN+rVV10's structures, and not those methods' own minima or saddles. RPBE has no dispersion term, so can put a state that dispersion binds, as it does a large adsorbed molecule, far too high. Short launches in RPBE start each run, seed its spins, and print the charges of r²SCAN+rVV10's orbitals, which they then hold still. Their energies and forces, of which VASP can warn, aren't used. HSE06's exact exchange is on VASP's coarser grid (PRECFOCK = Fast), which by an estimate puts about 1% of such cases off by 0.02 to 0.05 eV, or over 10% of a small value.", "search": "Paths were searched with the potential PET-MAD (PET-MAD-S 1.6, learned from r²SCAN without spin), with D3(BJ) added. From 1 choice of reacting atoms it relaxed 175 poses with the bonds half made, tried to climb from 27 of them to saddles, and drove the bonds from 16 other starts, and found 22 paths, repeats included. 6 of the lowest paths were then tried in DFT. The record gives one that runs downhill from the gas if there is one, and otherwise the lowest, preferring those without side reactions. Each saddle has a negative curvature in DFT, and was followed down on both sides. A lower path, or another reaction altogether, may exist. Any barrier between the gas and the path's start wasn't searched for in DFT. Beside those counts, a second search from 35 new starts, with another learned potential, offered DFT two further paths. The path that is given came from it. The lowest product was also sought by a second search, from new starts. Adsorbed forms were then sought again, by 236 relaxations on PET-MAD, this time also keeping those in which a proton passes to a base. DFT relaxed none of the new forms.", "clusters": "A value “on a cluster” is the slab's in HSE06-D3(BJ), plus the named method's less HSE06-D3(BJ)'s on H18F2Ge6OSi3, which is cut from each structure around the reacting atoms, with H on its 13 cut bonds. A gas is its own cluster. Those runs are PySCF's, all-electron and scalar-relativistic (X2C), with density fitting and no counterpoise correction. The functionals are in x2c-TZVPPall with added diffuse functions, and the VV10 and rVV10 terms are evaluated on densities that were converged without them. Whatever the cluster leaves out, such as most of a molecule's binding by dispersion, stays the hybrid's. As a test of the cut, the change from r²SCAN+rVV10 to HSE06-D3(BJ) in the barrier differs by 0.03 eV between cluster and slab, or 2% of that value. In six steps of deposition, ωB97M-V's values on a cluster lay a mean 0.07 eV (6%) from its values on the whole slab in our DFT code, mostly binding more, and 0.19 eV (25%) for one adsorption.", "zero_point_terms": "They are harmonic, from the vibrations of 15 atoms at and around the reacting bonds, with all the others held. DFT's are from central differences of 0.03 Å, which soften the turning of an X–H, so that a free H₂'s or HF's reads up to about 200i cm⁻¹. "}, "known_errors": ["Where 17 saddles from the same search were set against experiments, mostly for small molecules on silicon and metals, r²SCAN+rVV10's energy from the gas was off by 0.38 eV on average (70% of their mean size), and too low in 16. Against seven measured activation energies of eliminations from silanes, halodisilanes and germanes in the gas, r²SCAN+rVV10 with zero-point terms was off by 0.18 eV on average (8%), and missed our mark on the changes between like reactions (0.28 eV off, or about 100% of their mean size). On those molecules ωB97M-V (7%) and CCSD(T) (5%) met our marks. The highest step of one atom's removal didn't predict the measured activation energies of eight whole etches of Si and SiO₂, and missed our mark. Three of those, all by halogens or their atoms, had a stage for which no path to a stable product was found, and the other five were off by 0.8 eV on average (about 80%). These checks, and any counts of repeated searches, are from calculations in our DFT code, another code. The quickest 26 of 28 steps that were searched afresh in both codes had the same sort of outcome, though in one a search found only a part of the path. Their r²SCAN+rVV10 barriers and other energies differed by a mean 0.018 eV (under 2%), and by at most 0.05 eV but for two reaction energies (0.13 and 0.28 eV), whose searches probably found different products. The other 2 weren't compared.", "In a random 44 steps with a whole barrier, a harder search from another seed moved that by a mean 0.04 eV (3%), and lowered no highest saddle by over 0.05 eV, but in two it found only a barrier 0.3 or 0.5 eV (5 or 48%) higher. Of eight with a partial or stray path, it lowered one by 1.05 eV (75% of those barriers' mean). Of 11 with no barrier, it gave a saddle in one. ", "Energies are electronic ones, extrapolated to no smearing, with no zero-point, thermal or entropy terms and no spin–orbit coupling. They hold for this slab and coverage, and the slab's size wasn't varied for this case.", "A lower adsorbed form may still lie nearby. "], "doubts": ["The alloy is one random arrangement, with each layer half Ge and every dimer Si–Ge, whereas Ge gathers at a real face."], "reacting_bonds": {"mechanism_searched": "The reacting Si atom gains F, and the Ge atom from which it parts gains H. The proton goes by way of a second HF, which takes it and gives up one of its own.", "site_and_mechanism": "by a relay", "bonds_to_form": ["Si49–F85", "F87–H86", "Ge41–H88"], "bonds_to_break": ["F85–H86", "F87–H88", "Si49–Ge41"]}, "outcome": "One saddle was found on the path.", "values": [{"quantity": "barrier", "definition": "The energy of the saddle less that of the adsorbed complex. The path itself starts 0.39 eV above the latter, and no barrier between those two was calculated.", "eV": {"r²SCAN+rVV10": 1.67, "HSE06-D3(BJ)": 1.84, "rev-vdW-DF2": 1.56, "RPBE": 1.56, "ωB97M-V on a cluster": 1.96}, "agreement": "The slab's 3 methods with dispersion span 0.28 eV, or 17% of r²SCAN+rVV10's value.", "zero_point_term_to_add_eV": {"r²SCAN+rVV10": -0.16}}, {"quantity": "saddle's energy from the gas", "definition": "The energy of the saddle less that of the reactants apart. It's negative where the saddle lies below the gas's level.", "eV": {"r²SCAN+rVV10": 0.2, "HSE06-D3(BJ)": 0.52, "rev-vdW-DF2": 0.17, "RPBE": 0.87, "ωB97M-V on a cluster": 0.64}, "agreement": "The slab's 3 methods with dispersion agree on the sign, and span 0.35 eV, or 175% of r²SCAN+rVV10's value. RPBE, without dispersion, has the same sign as r²SCAN+rVV10.", "zero_point_term_to_add_eV": {"r²SCAN+rVV10": 0.01}}, {"quantity": "reverse barrier", "definition": "The energy of the saddle less that of the path's end.", "eV": {"r²SCAN+rVV10": 1.42, "HSE06-D3(BJ)": 1.44, "rev-vdW-DF2": 1.18, "RPBE": 1.15, "ωB97M-V on a cluster": 1.76}, "agreement": "The slab's 3 methods with dispersion span 0.26 eV, or 18% of r²SCAN+rVV10's value.", "zero_point_term_to_add_eV": {"r²SCAN+rVV10": -0.08}}, {"quantity": "adsorption energy", "definition": "The energy of the adsorbed complex less that of the reactants apart. It's negative where the gas binds, before it reacts. Only places near the reacting sites were searched.", "eV": {"r²SCAN+rVV10": -1.46, "HSE06-D3(BJ)": -1.32, "rev-vdW-DF2": -1.38, "RPBE": -0.69, "ωB97M-V on a cluster": -1.32}, "agreement": "The slab's 3 methods with dispersion agree on the sign, and span 0.14 eV, or 10% of r²SCAN+rVV10's value. RPBE, without dispersion, has the same sign as r²SCAN+rVV10.", "zero_point_term_to_add_eV": {"r²SCAN+rVV10": 0.17}}, {"quantity": "reaction energy", "definition": "The energy of the products apart less that of the reactants apart. It's negative where the step releases energy. The surface after was relaxed from this path's end, and may not be in its lowest form.", "eV": {"r²SCAN+rVV10": -0.65, "HSE06-D3(BJ)": -0.43, "rev-vdW-DF2": -0.49, "RPBE": -0.08, "ωB97M-V on a cluster": -0.63}, "agreement": "The slab's 3 methods with dispersion agree on the sign, and span 0.22 eV, or 34% of r²SCAN+rVV10's value. RPBE, without dispersion, has the same sign as r²SCAN+rVV10.", "zero_point_term_to_add_eV": {"r²SCAN+rVV10": 0.02}}, {"quantity": "reaction energy to the lowest product found", "definition": "The same equation's energy, to the lowest product of a separate search over sites and conformers, which a learned potential proposed and DFT relaxed. No path to that product was calculated. This case's series take this value. Its route or site: by a relay. In it Ge41 is bonded to H88, Ge36, Ge33 and Ge56; Si49 is bonded to F85, O73, Ge52 and Si42; F85 is bonded to Si49; H88 is bonded to Ge41.", "eV": {"r²SCAN+rVV10": -0.79, "HSE06-D3(BJ)": -0.57, "rev-vdW-DF2": -0.62, "RPBE": -0.19}, "agreement": "The slab's 3 methods with dispersion agree on the sign, and span 0.22 eV, or 28% of r²SCAN+rVV10's value. RPBE, without dispersion, has the same sign as r²SCAN+rVV10."}, {"quantity": "reaction energy before anything leaves", "definition": "The energy of the path's end less that of the reactants apart.", "eV": {"r²SCAN+rVV10": -1.21, "HSE06-D3(BJ)": -0.92, "rev-vdW-DF2": -1.0, "RPBE": -0.27, "ωB97M-V on a cluster": -1.12}, "agreement": "The slab's 3 methods with dispersion agree on the sign, and span 0.29 eV, or 24% of r²SCAN+rVV10's value. RPBE, without dispersion, has the same sign as r²SCAN+rVV10.", "zero_point_term_to_add_eV": {"r²SCAN+rVV10": 0.09}}, {"quantity": "desorption energy of what leaves", "definition": "The energy of the products apart less that of the path's end. It includes the surface's relaxation afterwards, and no barrier to it was searched for.", "eV": {"r²SCAN+rVV10": 0.57, "HSE06-D3(BJ)": 0.48, "rev-vdW-DF2": 0.52, "RPBE": 0.19, "ωB97M-V on a cluster": 0.49}, "agreement": "The slab's 3 methods with dispersion agree on the sign, and span 0.09 eV, or 16% of r²SCAN+rVV10's value. RPBE, without dispersion, has the same sign as r²SCAN+rVV10.", "zero_point_term_to_add_eV": {"r²SCAN+rVV10": -0.06}}], "rate_constants": {"about": "log₁₀ of rates in s⁻¹ over one saddle at one site, by harmonic transition-state theory. Each takes its method's energies, and r²SCAN+rVV10's quantum vibrations of the atoms that the zero-point terms cover, with those under 50 cm⁻¹ raised to that. The spread is that of the methods with dispersion. It isn't the whole error, since tunnelling, other paths, anharmonic motion and the other atoms' entropy are left out. None is given where a barrier is too low for the theory, or from a molecule that the method binds by under 3kT. They haven't been checked against measurements, and aren't rates of growth or etching.", "tables": [{"of": "From the adsorbed complex over the saddle. The molecule can desorb instead, so this doesn't rank gases by how readily they react.", "rates": [{"celsius": 25, "log10_per_second": {"r²SCAN+rVV10": -12.8, "HSE06-D3(BJ)": -15.8, "rev-vdW-DF2": -11.0, "RPBE": -11.2, "ωB97M-V on a cluster": -17.8}, "spread_in_decades": 6.8}, {"celsius": 250, "log10_per_second": {"r²SCAN+rVV10": -1.8, "HSE06-D3(BJ)": -3.5, "rev-vdW-DF2": -0.8, "RPBE": -0.9, "ωB97M-V on a cluster": -4.6}, "spread_in_decades": 3.8}, {"celsius": 600, "log10_per_second": {"r²SCAN+rVV10": 4.1, "HSE06-D3(BJ)": 3.1, "rev-vdW-DF2": 4.7, "RPBE": 4.6, "ωB97M-V on a cluster": 2.4}, "spread_in_decades": 2.3}]}, {"of": "Backwards from the path's end over the saddle. The molecule can desorb instead, so this doesn't rank gases by how readily they react.", "rates": [{"celsius": 25, "log10_per_second": {"r²SCAN+rVV10": -10.0, "HSE06-D3(BJ)": -10.3, "rev-vdW-DF2": -5.9, "RPBE": -5.4, "ωB97M-V on a cluster": -15.8}, "spread_in_decades": 9.9}, {"celsius": 250, "log10_per_second": {"r²SCAN+rVV10": -0.3, "HSE06-D3(BJ)": -0.5, "rev-vdW-DF2": 2.0, "RPBE": null, "ωB97M-V on a cluster": -3.6}, "spread_in_decades": 5.6}, {"celsius": 600, "log10_per_second": {"r²SCAN+rVV10": 4.8, "HSE06-D3(BJ)": 4.7, "rev-vdW-DF2": 6.2, "RPBE": null, "ωB97M-V on a cluster": 2.9}, "spread_in_decades": 3.3}]}]}, "notes": ["Where two minima follow each other on the path, the saddle between them wasn't located. They can differ in conformation or in bonding.", "F85–H86 parted between intermediate 1 and the path's end, along a rough scan that rose by 0.01 eV at most and stayed below the highest saddle."], "states": {"about": "All of these are r²SCAN+rVV10's, unless a key names another method. An atom's number is its place in the cell, and a bonded neighbour is any atom within about 1.3 times the sum of the covalent radii, which at a saddle can be a mere contact. Energies count from the surface before the step, with any arriving gas far away. An imaginary wavenumber is from DFT's curvature along a direction that the optimiser's model gave, so its size is roughly a lower limit. Stiff vibrations are the harmonic ones above 1300 cm⁻¹, of the atoms around the reacting bonds alone. A slab's gap and edges are those of the whole thin slab at its k-points, surface states and underside included, so they aren't the material's own. Those points omit Γ, so they can overstate even the slab's gap, and serve only to compare states. Where a molecule has no bound empty level, its LUMO is a state of its box. The dipole is the whole cell's, and is positive where its positive end is on top. Bader's charges are left out where their basins were doubtful, and on a slab with covalent bonds between like atoms, where their signs can mislead. Hirshfeld's are on another scale, and are usually several times smaller. ", "in_order": [{"state": "the surface before the step", "is": "a minimum", "lengths_Å": {"Si49–Ge41": 2.39}, "stiff_vibrations_per_cm": [2053, 2065, 3800], "bonded_neighbours_Å": {"Ge41": "Si49 2.39, Ge36 2.44, Ge56 2.45, Ge33 2.45", "Si49": "O73 1.66, Si42 2.36, Ge41 2.39, Ge52 2.47"}, "hirshfeld_charges_e": {"Ge41": -0.01, "Si49": 0.17}, "gap_eV": {"r²SCAN+rVV10": 1.49, "HSE06-D3(BJ)": 1.89}, "band_edges_from_the_vacuum_eV": {"r²SCAN+rVV10": {"highest_filled": -4.72, "lowest_empty": -3.24}, "HSE06-D3(BJ)": {"highest_filled": -4.99, "lowest_empty": -3.1}}, "dipole_e_Å": 0.22}, {"state": "the first arriving gas", "is": "a molecule of HF", "lengths_Å": {"F85–H86": 0.92}, "stiff_vibrations_per_cm": [4055], "bonded_neighbours_Å": {"F85": "H86 0.92", "H86": "F85 0.92"}, "hirshfeld_charges_e": {"F85": -0.22, "H86": 0.22}, "homo_lumo_gap_eV": {"r²SCAN+rVV10": 9.72, "HSE06-D3(BJ)": 10.73}}, {"state": "the second arriving gas", "is": "a molecule of HF", "lengths_Å": {"F87–H88": 0.92}, "stiff_vibrations_per_cm": [4055], "bonded_neighbours_Å": {"F87": "H88 0.92", "H88": "F87 0.92"}, "hirshfeld_charges_e": {"F87": -0.22, "H88": 0.22}, "homo_lumo_gap_eV": {"r²SCAN+rVV10": 9.72, "HSE06-D3(BJ)": 10.73}}, {"state": "the adsorbed complex", "is": "a minimum off the path, the lowest that was found with the gas whole, which may lie at another site", "energy_eV": -1.46, "lengths_Å": {"F87–H86": 4.7, "F85–H86": 0.97, "F87–H88": 0.97, "H86–O76": 1.53, "H88–O73": 1.58}, "stiff_vibrations_per_cm": [2069, 2071, 3011, 3068, 3622], "bonded_neighbours_Å": {"O73": "H74 0.97, Si49 1.69", "O76": "H77 0.96, Si51 1.70", "F85": "H86 0.97", "H86": "F85 0.97", "F87": "H88 0.97", "H88": "F87 0.97"}, "hirshfeld_charges_e": {"O73": -0.25, "O76": -0.23, "F85": -0.19, "H86": 0.13, "F87": -0.2, "H88": 0.13}, "gap_eV": {"r²SCAN+rVV10": 1.46, "HSE06-D3(BJ)": 1.86}, "dipole_e_Å": 0.05}, {"state": "the path's start", "is": "a minimum", "energy_eV": -1.08, "lengths_Å": {"Si49–F85": 4.29, "F87–H86": 1.75, "Ge41–H88": 3.29, "F85–H86": 0.94, "F87–H88": 0.99, "Si49–Ge41": 2.38}}, {"state": "the saddle", "is": "a saddle", "energy_eV": 0.2, "lengths_Å": {"Si49–F85": 3.6, "F87–H86": 1.35, "Ge41–H88": 1.75, "F85–H86": 1.0, "F87–H88": 1.49, "Si49–Ge41": 2.72}, "angles_deg": {"H86–F85–Si49": 65, "Ge41–Si49–F85": 98, "F85–H86–F87": 171, "H88–F87–H86": 107, "F87–H88–Ge41": 124, "Si49–Ge41–H88": 44}, "imaginary_wavenumber_per_cm": 843, "stiff_vibrations_per_cm": [2088, 2092, 2507, 3276], "bonded_neighbours_Å": {"Ge41": "H88 1.75, Ge56 2.44, Ge36 2.45, Ge33 2.46, Si49 2.72", "Si49": "O73 1.62, H88 1.89, Si42 2.37, Ge52 2.45, Ge41 2.72", "F85": "H86 1.00", "H86": "F85 1.00", "F87": "none", "H88": "Ge41 1.75, Si49 1.89"}, "hirshfeld_charges_e": {"Ge41": 0.05, "Si49": 0.23, "F85": -0.21, "H86": 0.1, "F87": -0.23, "H88": 0.01}, "gap_eV": {"r²SCAN+rVV10": 1.55, "HSE06-D3(BJ)": 1.95}, "dipole_e_Å": -0.36}, {"state": "intermediate 1", "is": "a minimum", "energy_eV": -0.38, "lengths_Å": {"Si49–F85": 2.81, "F87–H86": 1.12, "Ge41–H88": 1.67, "F85–H86": 1.16, "F87–H88": 2.81, "Si49–Ge41": 3.19}, "other_bonds_since_the_reactants": "Si49–H88 formed"}, {"state": "the path's end", "is": "a minimum", "energy_eV": -1.21, "lengths_Å": {"Si49–F85": 1.65, "F87–H86": 0.94, "Ge41–H88": 1.54, "F85–H86": 1.65, "F87–H88": 3.03, "Si49–Ge41": 3.63}, "stiff_vibrations_per_cm": [2025, 2071, 2076, 3630, 3777], "bonded_neighbours_Å": {"Ge41": "H88 1.54, Ge36 2.41, Ge33 2.41, Ge56 2.43", "Si49": "O73 1.65, F85 1.65, Si42 2.42, Ge52 2.43", "F85": "Si49 1.65", "H86": "F87 0.94", "F87": "H86 0.94", "H88": "Ge41 1.54"}, "hirshfeld_charges_e": {"Ge41": 0.04, "Si49": 0.31, "F85": -0.15, "H86": 0.15, "F87": -0.17, "H88": -0.09}, "gap_eV": {"r²SCAN+rVV10": 1.63, "HSE06-D3(BJ)": 2.04}, "dipole_e_Å": 0.05}, {"state": "the surface after the step", "is": "a minimum", "lengths_Å": {"Si49–F85": 1.61, "Ge41–H88": 1.53, "Si49–Ge41": 3.64}, "stiff_vibrations_per_cm": [2068, 2075, 2079, 3777], "bonded_neighbours_Å": {"Ge41": "H88 1.53, Ge33 2.41, Ge36 2.41, Ge56 2.43", "Si49": "F85 1.61, O73 1.65, Ge52 2.43, Si42 2.43", "F85": "Si49 1.61", "H88": "Ge41 1.53"}, "hirshfeld_charges_e": {"Ge41": 0.04, "Si49": 0.31, "F85": -0.2, "H88": -0.08}, "gap_eV": {"r²SCAN+rVV10": 1.63, "HSE06-D3(BJ)": 2.04}, "band_edges_from_the_vacuum_eV": {"r²SCAN+rVV10": {"highest_filled": -4.88, "lowest_empty": -3.25}, "HSE06-D3(BJ)": {"highest_filled": -5.16, "lowest_empty": -3.12}}, "dipole_e_Å": 0.11}, {"state": "the leaving gas", "is": "a molecule of HF", "lengths_Å": {"F87–H86": 0.92}, "stiff_vibrations_per_cm": [4060], "bonded_neighbours_Å": {"H86": "F87 0.92", "F87": "H86 0.92"}, "hirshfeld_charges_e": {"H86": 0.22, "F87": -0.22}, "homo_lumo_gap_eV": {"r²SCAN+rVV10": 9.71, "HSE06-D3(BJ)": 10.73}}]}, "structures": {"about": "Positions in Å of the reacting groups and the atoms that hold them, with the vacuum along +z. The minima and saddles are r²SCAN+rVV10's. The slab is periodic in its plane, so two bonded atoms may be printed a cell apart.", "the path's start": "Ge33 2.72 5.50 12.60; Ge36 5.55 2.75 12.36; Ge41 4.20 4.05 13.90; Si42 6.99 6.85 13.88; Si49 6.02 5.06 15.07; Ge52 7.77 3.33 15.18; Ge56 3.26 2.17 15.14; O73 5.38 5.45 16.60; F85 4.55 7.44 18.33; H86 3.77 7.02 18.02; F87 2.98 5.77 17.08; H88 3.91 5.53 16.83", "the saddle": "Ge33 2.70 5.50 12.58; Ge36 5.60 2.78 12.40; Ge41 4.11 4.00 13.92; Si42 6.99 6.84 13.88; Si49 6.20 5.09 15.27; Ge52 7.81 3.25 15.16; Ge56 3.22 2.11 15.17; O73 6.16 5.37 16.87; F85 4.29 6.94 17.70; H86 3.74 6.45 17.01; F87 3.20 5.71 16.02; H88 4.31 5.12 15.24", "the path's end": "Ge33 2.65 5.51 12.53; Ge36 5.54 2.77 12.34; Ge41 4.07 4.01 13.79; Si42 7.05 6.86 14.02; Si49 6.80 5.26 15.82; Ge52 7.91 3.17 15.25; Ge56 3.26 2.18 15.15; O73 7.89 5.64 17.00; F85 5.40 5.26 16.69; H86 3.77 5.45 16.60; F87 2.84 5.56 16.50; H88 5.04 4.99 14.50"}, "run_times": ["search for the step's paths with the learned potential PET-MAD and D3(BJ) (88 atoms): 5,231 s on 16 vCPUs (AMD EPYC).", "starts for a second search with the learned potential PET-MAD and D3(BJ) (88 atoms): 256 s on 8 vCPUs (AMD EPYC).", "searches for saddles and their ends with a learned potential, and not DFT (88 atoms): 61 s on one shared H100.", "single points on a second search's paths with the learned potential PET-MAD and D3(BJ) (88 atoms): 231 s on 4 vCPUs (AMD EPYC).", "search for the lowest product with the learned potential PET-MAD and D3(BJ), 2 runs (86 to 88 atoms): 279 to 478 s each on 16 vCPUs (AMD EPYC).", "first guesses at the step's saddles with the learned potential PET-MAD and D3(BJ) (86 atoms): 278 s on 16 vCPUs (AMD EPYC).", "relaxations with a learned potential, and not DFT (86 atoms): 19 s on one shared H100.", "checks of the proposed structures with the learned potential PET-MAD and D3(BJ) (86 atoms): 14 s on 8 vCPUs (Intel Xeon).", "search for adsorbed complexes with the learned potential PET-MAD and D3(BJ), 2 runs (88 atoms): 466 to 659 s each on 16 vCPUs (Intel Xeon).", "single points of a molecule or a capped cluster in HSE06-D3(BJ), ωB97M-V, r²SCAN+rVV10, in a triple-zeta basis, in PySCF, 5 runs (26 to 30 atoms): 302 to 789 s each on 16 vCPUs (AMD EPYC, Intel Xeon).", "single points of a molecule or a capped cluster in HSE06-D3(BJ), ωB97M-V, r²SCAN+rVV10, in a triple-zeta basis, in PySCF, 2 runs (2 atoms): 5 to 10 s each on 8 vCPUs (AMD EPYC, Intel Xeon)."]}